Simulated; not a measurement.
{"formula": "ZnSiO3", "space_group": "Pbca", "property": "elastic stiffness", "method": {"name": "r²SCAN, from the stresses under strains of about 1% with the atoms relaxed, at 0 K", "program": "dft", "known_error": "In our tests of r²SCAN on semiconductors and insulators without moments, the bulk modulus was typically 6% from the measured one (167 crystals), and the shear modulus 4%, mostly too high (57)."}, "notes": ["The constants are the independent ones, in Voigt's notation, with x along a and y in the plane of a and b.", "The first three moduli are a polycrystal's, as Hill's means of Reuss's and Voigt's bounds, and they give the sound speeds and the Debye temperature. The hydrostatic bulk modulus is a single crystal's, in the limit of zero pressure. The minimum conductivity is Cahill's estimate of what vibrations alone would carry in the same solid fully disordered, at high temperature, and isn't the crystal's.", "An elastically stable crystal can still have unstable vibrations.", "The remaining notes are on the crystal's structure and ground state.", "The measured crystal that matches it was made under high pressure, and may be only metastable at normal pressure.", "The gap in r²SCAN is typically 20 to 30% too narrow, by our tests."], "values": {"bulk_modulus_GPa": 65.2, "shear_modulus_GPa": 51.7, "young_modulus_GPa": 123, "poisson_ratio": 0.19, "elastically_stable": true, "elastic_constants_GPa": {"C11": 175, "C12": 20.2, "C13": 27.7, "C22": 151, "C23": 41.4, "C33": 94.8, "C44": 59.1, "C55": 53.2, "C66": 44.2}, "density_g_per_cm3": 4.24, "hydrostatic_bulk_modulus_GPa": 63.9, "bulk_modulus_bounds_GPa": [63.9, 66.5], "shear_modulus_bounds_GPa": [50.1, 53.4], "universal_anisotropy_index": 0.37, "bulk_over_shear_modulus": 1.26, "young_moduli_along_x_y_z_GPa": [166, 132, 80.6], "linear_compressibilities_along_x_y_z_per_TPa": [4.05, 4.0, 7.62], "longitudinal_sound_speed_km_per_s": 5.63, "transverse_sound_speed_km_per_s": 3.49, "mean_sound_speed_km_per_s": 3.85, "debye_temperature_K": 514, "minimum_lattice_thermal_conductivity_W_per_m_K": 1.4}, "measured": ["Measured on ZnSiO3 (ilmenite): bulk modulus 216 GPa (K' assumed 4, static compression XRD).", "Measured on Zn2Si2O6 (high-pressure P21/c clinopyroxene): bulk modulus 68 GPa (high-pressure phase, K0 referred to zero pressure).", "Measured on Zn2Si2O6 (clinopyroxene P21/c): bulk modulus 68 GPa (high-pressure phase).", "Measured on ZnSiO3 (ilmenite, R-3): density 5.253 g/cm³ (X-ray density, powder X-ray diffraction).", "Measured on ZnSiO3 (amorphous): density 3.86 g/cm³ (glass)."], "structure": {"cell": {"a": 5.295, "b": 18.203, "c": 9.198}, "sites": [["Zn", "8c", 0.0857, 0.1262, 0.1415], ["Zn", "8c", 0.0889, 0.1237, 0.4852], ["Si", "8c", 0.0951, 0.7251, 0.6643], ["Si", "8c", 0.2186, 0.0272, 0.8339], ["O", "8c", 0.0663, 0.552, 0.715], ["O", "8c", 0.0974, 0.6852, 0.1662], ["O", "8c", 0.1234, 0.6882, 0.5057], ["O", "8c", 0.161, 0.1966, 0.757], ["O", "8c", 0.2114, 0.5675, 0.985], ["O", "8c", 0.2211, 0.5623, 0.3392]], "relaxed_in": "r²SCAN", "starting_structure": "a measured one from the Crystallography Open Database"}, "ground_state": {"method": "r²SCAN", "program": "dft", "energy_above_hull_meV_per_atom": 29, "magnetic_order": "none"}, "run_times": {"this_property": ["r²SCAN relaxation in a fixed cell for the elastic constants, 2 runs (80 atoms, 24 k-points, 6 steps): 5 s each on one H100 GPU.", "r²SCAN relaxation in a fixed cell for the elastic constants, 4 runs (80 atoms, 24 k-points, 6 steps): 60 s to 2.1 min each on 16 vCPUs (AMD EPYC), summing to 6.8 min.", "r²SCAN relaxation in a fixed cell for the elastic constants (80 atoms, 24 k-points, 2 steps): 2.5 min on 4 vCPUs (Intel Xeon Platinum 8488C).", "Together these used 2.0 vCPU-hours and 11 s of an H100."]}}